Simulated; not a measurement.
{"material": "amorphous SiO₂/largely crystalline HfO₂ with an oxide layer of 50% Lu and 50% Nb", "family": "dipole layers between amorphous silica and largely crystalline hafnia", "design": {"dopant": "Nb", "codopant": "Lu", "share": 50}, "added_cations_1e14_per_cm2": {"Lu": 3.63, "Nb": 3.63}, "method": "Learned potentials made this structure. NEP89 quenched the two films, and PET-MAD relaxed them, and then, with every mass set to 25 u, melted the middle of the stack at 5000 K, held it at 3200 K for 4.5 ps, cooled it to 1400 K in 9 ps and then to 100 K, and relaxed it. r²SCAN at 500 eV (PAW, Γ point, dipole correction) then relaxed it for up to 12 steps, towards 0.12 eV/Å. Atoms tagged 0 stayed where the potentials put them, and those tagged 2 moved as one body. The undoped stacks' and crystalline oxides' values were calculated beforehand in the DFT code, with the same PAW files. A threshold shift is the vacuum step of a blank, which is the same stack with a layer of HfO₂, less this stack's.", "check_against_measurements": "This method missed its check: for six elements, differences between mean shifts were 0.32 V off, where 0.25 was allowed and predicting no change gives 0.44. That supports a large change's direction, and not its size. The other quantities are unchecked. No measured shift was compared for Lu. No measured shift was compared for Nb.", "limits": "There is no silicon channel, gate metal or fixed charge, and the layer was put at the interface by hand. The potentials have no explicit long-range electrostatics. PET-MAD's energies favour large dipoles more than r²SCAN's do, so it probably exaggerates differences between layers. The slab's free faces can set its gap. The melt's height is fixed by an assumed volume for each oxide, which the added thickness mostly repeats.", "note": "This is one small glass. Its step scatters from glass to glass by 0.6 to 1.2 V, depending on the layer, so only the mean of many is a prediction. A state's shares are as the DFT code divides it among the atoms, and another division would give other shares.", "zero_of_the_shifts": "The blank only adds HfO₂ to HfO₂, which should shift nothing, yet its vacuum step lies 0.26 ± 0.05 V from that of the stack with no layer, for an unknown cause. So the zero of these shifts is unsure by about that much, and those from the blank were mostly more negative than the measured ones.", "threshold_shift_of_all_cells_V": {"mean": 0.104, "standard_error": 0.074, "cells": 128, "mean_from_the_stack_with_no_layer": 0.369}, "r2SCAN": {"vacuum_step_hafnia_less_silica_eV": -2.051, "slab_gap_eV": 2.997, "highest_filled_state_shares": {"O": 0.9, "Si": 0.04, "Hf": 0.0, "Lu": 0.06, "Nb": 0.0}, "lowest_empty_state_shares": {"O": 0.32, "Si": 0.01, "Hf": 0.03, "Lu": 0.01, "Nb": 0.63}, "threshold_shift_V": 0.775, "largest_force_left_eV_per_angstrom": 1.068, "dopants": {"Lu": {"effective_coordination_number": 5.16, "oxygen_bond_angstrom": 2.195, "share_of_its_oxygens_on_Si": 0.42, "share_of_its_oxygens_on_Hf": 0.53}, "Nb": {"effective_coordination_number": 4.58, "oxygen_bond_angstrom": 1.911, "share_of_its_oxygens_on_Si": 0.35, "share_of_its_oxygens_on_Hf": 0.47}}, "Si_O_Si_bridges": 39, "oxygens_on_one_Si": 18, "O_O_bonds": 0}, "structure_from_the_learned_potentials": {"cell_angstrom": [10.5, 10.5, 29.0], "elements": "O O O O O O Si O Si Si Si O O O O O Si Si Si O O O O O O Si Si Si O O O Si O O O O Si O O O O Si O O O O Si Si O O Si Si O O Si O O O O O Si Si Si Si O O O Si O O O Si O O Hf O O Hf Hf Hf O O O Hf O O O O Hf O O O Hf O O Hf O O O O Hf O Hf O O Hf O O O O O O Hf Hf Hf O Hf Hf O O O Hf Hf O Hf O O O Hf O Hf O O O O O O O O Hf Hf O O Hf O Lu Lu O Lu O O Nb O O O Nb Nb O O O O O Nb O O O O Lu", "tags": "010001100100101110101101100111011110100001101111011100001100000110101010222211121121122122122121222111221222211122111111122211121211212121222211111111111111111111111111", "positions_angstrom": [[2.609, 7.785, 8.162], [6.023, 5.84, 11.598], [5.663, 5.964, 8.379], [4.306, 8.141, 6.214], [8.296, 1.01, 6.05], [7.39, 8.111, 12.198], [9.188, 4.529, 11.894], [8.242, 5.737, 7.374], [5.286, 4.387, 8.313], [8.656, 3.31, 16.645], [10.488, 8.053, 6.328], [6.395, 3.799, 7.303], [2.595, 2.019, 9.192], [2.153, 3.563, 5.594], [5.506, 3.882, 9.851], [1.194, 9.782, 9.323], [1.13, 5.655, 10.832], [8.825, 5.439, 5.888], [1.281, 8.186, 8.994], [3.838, 4.085, 7.651], [4.837, 1.243, 10.069], [7.953, 1.966, 17.19], [0.274, 1.742, 5.884], [7.878, 3.922, 11.144], [4.97, 9.956, 13.063], [6.728, 1.001, 6.381], [0.624, 3.317, 6.128], [5.271, 7.034, 16.17], [7.393, 7.073, 9.754], [9.698, 10.386, 10.793], [6.477, 1.127, 8.008], [5.765, 0.244, 9.158], [1.772, 5.367, 12.329], [6.842, 10.122, 10.127], [5.691, 3.412, 12.475], [6.797, 8.0, 7.398], [1.291, 3.07, 9.092], [1.538, 8.068, 5.81], [9.853, 0.628, 8.078], [2.889, 5.972, 6.138], [6.051, 10.086, 5.957], [4.003, 9.092, 11.984], [0.283, 2.045, 9.873], [4.785, 4.361, 5.234], [5.303, 7.348, 17.801], [1.69, 4.419, 9.916], [3.296, 1.31, 10.527], [10.492, 0.425, 9.548], [9.567, 6.902, 5.59], [10.022, 5.421, 10.85], [6.186, 2.153, 13.313], [6.474, 7.367, 11.125], [9.976, 4.324, 5.558], [4.895, 9.647, 8.278], [7.15, 6.618, 8.191], [6.222, 2.207, 5.397], [6.678, 6.201, 16.128], [1.336, 7.17, 10.284], [7.487, 4.775, 5.125], [0.604, 3.731, 7.682], [3.409, 4.463, 6.117], [5.507, 8.925, 6.96], [6.265, 3.812, 5.683], [6.291, 4.303, 11.209], [3.138, 10.293, 11.209], [0.049, 7.833, 7.98], [7.409, 1.314, 12.886], [2.859, 7.511, 6.578], [8.689, 5.458, 13.095], [9.984, 9.557, 5.979], [4.971, 1.88, 18.76], [9.77, 0.587, 6.471], [8.792, 3.586, 21.861], [1.8, 8.837, 21.868], [7.043, 10.25, 22.347], [3.543, 1.191, 23.875], [0.03, 4.662, 20.243], [3.448, 0.693, 17.952], [1.604, 3.453, 19.719], [5.294, 2.338, 23.449], [3.053, 8.191, 12.925], [8.748, 7.313, 17.934], [3.548, 8.882, 23.826], [0.267, 0.479, 18.445], [3.893, 6.235, 15.88], [1.796, 6.115, 22.059], [7.046, 6.441, 23.871], [1.303, 7.926, 15.253], [7.044, 5.0, 22.345], [1.795, 3.587, 21.864], [8.444, 4.431, 17.914], [5.298, 3.584, 21.862], [3.544, 10.25, 22.35], [6.991, 7.514, 19.8], [8.794, 8.835, 21.865], [8.38, 5.891, 14.949], [0.046, 6.441, 23.873], [5.293, 0.863, 22.061], [7.045, 1.192, 23.871], [1.274, 1.12, 16.722], [0.183, 7.338, 16.941], [1.746, 7.003, 18.056], [8.794, 2.338, 23.446], [3.546, 3.632, 23.82], [3.642, 7.311, 19.834], [1.797, 7.586, 23.451], [1.795, 0.864, 22.06], [0.044, 1.192, 23.873], [3.547, 6.439, 23.871], [1.864, 4.196, 17.798], [8.618, 10.154, 18.191], [3.477, 4.383, 20.06], [0.045, 10.252, 22.349], [3.545, 5.0, 22.345], [8.792, 8.598, 19.694], [10.113, 5.838, 15.805], [5.444, 3.52, 19.75], [7.083, 6.099, 18.345], [7.129, 4.868, 20.175], [1.963, 9.716, 18.285], [10.226, 2.308, 19.186], [5.296, 7.587, 23.447], [1.795, 2.338, 23.449], [0.044, 8.883, 23.824], [5.191, 8.69, 19.701], [3.607, 9.917, 20.236], [2.127, 1.624, 19.195], [8.795, 0.862, 22.058], [1.889, 8.379, 19.778], [5.293, 8.835, 21.862], [6.84, 0.808, 18.51], [6.949, 10.054, 20.174], [5.296, 6.112, 22.056], [7.216, 2.306, 19.834], [7.042, 8.883, 23.821], [3.524, 10.312, 15.821], [7.045, 3.634, 23.823], [5.223, 10.014, 18.1], [0.042, 3.634, 23.82], [0.045, 5.002, 22.346], [8.796, 7.587, 23.45], [8.796, 6.114, 22.059], [10.493, 10.11, 20.207], [8.822, 3.583, 19.778], [9.615, 10.471, 14.596], [7.977, 10.078, 11.781], [3.502, 5.82, 18.209], [10.279, 3.395, 12.475], [2.48, 6.594, 14.15], [0.009, 7.649, 19.842], [10.424, 9.428, 16.829], [1.714, 3.03, 16.236], [5.004, 8.183, 11.058], [5.344, 8.288, 15.175], [7.965, 3.955, 15.348], [1.581, 3.166, 12.99], [5.137, 10.185, 14.933], [1.489, 1.752, 14.148], [2.059, 4.183, 14.627], [5.454, 4.776, 18.237], [3.375, 2.361, 16.659], [10.246, 3.113, 16.369], [8.646, 9.709, 15.913], [6.822, 10.388, 15.88], [8.535, 8.035, 15.259], [5.268, 1.688, 14.499], [2.804, 2.35, 11.756], [1.273, 10.123, 15.166]]}, "structure_after_r2SCAN": {"cell_angstrom": [10.5, 10.5, 29.0], "elements": "O O O O O O Si O Si Si Si O O O O O Si Si Si O O O O O O Si Si Si O O O Si O O O O Si O O O O Si O O O O Si Si O O Si Si O O Si O O O O O Si Si Si Si O O O Si O O O Si O O Hf O O Hf Hf Hf O O O Hf O O O O Hf O O O Hf O O Hf O O O O Hf O Hf O O Hf O O O O O O Hf Hf Hf O Hf Hf O O O Hf Hf O Hf O O O Hf O Hf O O O O O O O O Hf Hf O O Hf O Lu Lu O Lu O O Nb O O O Nb Nb O O O O O Nb O O O O Lu", "tags": "010001100100101110101101100111011110100001101111011100001100000110101010222211121121122122122121222111221222211122111111122211121211212121222211111111111111111111111111", "positions_angstrom": [[2.609, 7.785, 8.162], [6.051, 5.809, 11.606], [5.663, 5.964, 8.379], [4.306, 8.141, 6.214], [8.296, 1.01, 6.05], [7.319, 8.053, 12.233], [9.121, 4.404, 11.391], [8.242, 5.737, 7.374], [5.286, 4.387, 8.313], [8.291, 3.103, 15.985], [10.488, 8.053, 6.328], [6.395, 3.799, 7.303], [2.66, 1.93, 8.943], [2.153, 3.563, 5.594], [5.314, 3.907, 9.871], [1.126, 9.747, 9.348], [1.068, 5.548, 10.529], [8.825, 5.439, 5.888], [1.272, 8.184, 8.973], [3.838, 4.085, 7.651], [4.913, 1.274, 10.016], [7.629, 1.767, 16.557], [0.274, 1.742, 5.884], [7.746, 3.831, 10.773], [4.881, 10.022, 12.732], [6.728, 1.001, 6.381], [0.624, 3.317, 6.128], [4.99, 6.927, 15.58], [7.418, 7.057, 9.751], [9.628, 10.501, 10.798], [6.477, 1.127, 8.008], [5.812, 0.216, 9.158], [1.54, 5.251, 12.066], [6.836, 10.063, 10.166], [5.805, 3.471, 12.566], [6.797, 8.0, 7.398], [1.397, 3.011, 8.971], [1.538, 8.068, 5.81], [9.853, 0.628, 8.078], [2.889, 5.972, 6.138], [6.051, 10.086, 5.957], [3.928, 9.073, 11.727], [0.422, 2.023, 9.849], [4.785, 4.361, 5.234], [5.032, 7.149, 17.221], [1.875, 4.356, 9.761], [3.345, 1.271, 10.307], [10.482, 0.432, 9.55], [9.567, 6.902, 5.59], [10.004, 5.168, 10.275], [6.471, 2.461, 13.651], [6.459, 7.337, 11.084], [9.976, 4.324, 5.558], [4.895, 9.647, 8.278], [7.15, 6.618, 8.191], [6.222, 2.207, 5.397], [6.322, 5.97, 15.475], [1.281, 7.116, 10.213], [7.487, 4.775, 5.125], [0.604, 3.731, 7.682], [3.409, 4.463, 6.117], [5.507, 8.925, 6.96], [6.265, 3.812, 5.683], [6.21, 4.241, 11.185], [3.133, 10.223, 10.859], [0.049, 7.833, 7.98], [7.412, 1.387, 13.016], [2.859, 7.511, 6.578], [8.73, 5.46, 12.526], [9.984, 9.557, 5.979], [4.644, 1.638, 18.17], [9.77, 0.587, 6.471], [8.432, 3.337, 21.223], [1.439, 8.588, 21.23], [6.682, 10.002, 21.708], [3.182, 0.942, 23.237], [-0.35, 4.444, 19.612], [3.11, 0.439, 17.439], [1.232, 3.238, 19.098], [4.934, 2.089, 22.811], [2.871, 8.288, 12.665], [8.322, 7.158, 17.338], [3.188, 8.633, 23.188], [-0.043, 0.271, 17.884], [3.597, 6.135, 15.331], [1.435, 5.866, 21.42], [6.685, 6.193, 23.232], [0.874, 7.678, 14.696], [6.684, 4.752, 21.706], [1.435, 3.338, 21.225], [8.026, 4.215, 17.217], [4.937, 3.335, 21.224], [3.183, 10.001, 21.711], [6.638, 7.27, 19.236], [8.434, 8.586, 21.226], [7.972, 5.992, 14.198], [-0.315, 6.192, 23.234], [4.932, 0.615, 21.422], [6.684, 0.943, 23.232], [0.829, 0.904, 16.118], [-0.237, 7.101, 16.37], [1.391, 6.786, 17.408], [8.433, 2.09, 22.808], [3.185, 3.384, 23.182], [3.29, 7.082, 19.187], [1.436, 7.337, 22.812], [1.434, 0.616, 21.422], [-0.317, 0.944, 23.235], [3.186, 6.191, 23.233], [1.465, 4.016, 17.22], [8.348, 10.003, 17.64], [3.124, 4.154, 19.429], [-0.316, 10.003, 21.71], [3.184, 4.752, 21.706], [8.427, 8.383, 19.076], [9.486, 5.617, 15.294], [5.09, 3.297, 19.112], [6.718, 5.886, 17.734], [6.776, 4.642, 19.533], [1.643, 9.488, 17.676], [9.87, 2.109, 18.547], [4.935, 7.338, 22.808], [1.434, 2.089, 22.81], [-0.317, 8.634, 23.186], [4.853, 8.444, 19.078], [3.268, 9.701, 19.596], [1.744, 1.394, 18.634], [8.434, 0.613, 21.42], [1.531, 8.136, 19.134], [4.932, 8.586, 21.223], [6.497, 0.571, 17.858], [6.596, 9.818, 19.525], [4.935, 5.864, 21.418], [6.876, 2.086, 19.177], [6.682, 8.635, 23.182], [3.204, 10.206, 15.311], [6.684, 3.386, 23.184], [4.866, 9.776, 17.483], [-0.319, 3.385, 23.181], [-0.316, 4.753, 21.707], [8.435, 7.338, 22.811], [8.435, 5.865, 21.42], [10.17, 9.844, 19.612], [8.452, 3.367, 19.117], [9.353, 10.227, 14.012], [7.942, 10.14, 11.91], [3.142, 5.593, 17.562], [10.1, 3.271, 12.091], [2.243, 6.541, 13.664], [-0.358, 7.406, 19.132], [10.128, 9.189, 16.31], [1.347, 2.782, 15.684], [4.958, 8.075, 10.948], [5.1, 8.232, 14.689], [7.478, 3.54, 14.576], [1.404, 3.019, 12.562], [4.912, 10.216, 14.576], [1.227, 1.573, 13.678], [1.828, 3.984, 14.202], [5.096, 4.552, 17.602], [2.98, 2.149, 16.197], [9.855, 2.959, 15.677], [8.408, 9.586, 15.434], [6.589, 10.154, 15.62], [8.25, 7.905, 14.776], [5.261, 1.611, 14.444], [2.819, 2.275, 11.526], [1.032, 9.899, 14.581]]}, "run_times": ["melt and quench of 2 cells with the learned potential PET-MAD, 64 runs (168 atoms): 2,389 to 7,216 s each on 4 vCPUs (AMD EPYC, Intel Xeon).", "r²SCAN relaxation, 128 runs (168 atoms): 129 to 948 s each on 16 vCPUs (AMD EPYC, Intel Xeon).", "HSE06 single point, 4 runs (168 atoms): 418 to 875 s each on 16 vCPUs (AMD EPYC, Intel Xeon)."]}